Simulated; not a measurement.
{"material": "amorphous SiO₂/largely crystalline HfO₂ with an oxide layer of 50% Be and 50% V", "family": "dipole layers between amorphous silica and largely crystalline hafnia", "design": {"dopant": "V", "codopant": "Be", "share": 50}, "added_cations_1e14_per_cm2": {"Be": 3.63, "V": 3.63}, "method": "Learned potentials made this structure. NEP89 quenched the two films, and PET-MAD relaxed them, and then, with every mass set to 25 u, melted the middle of the stack at 5000 K, held it at 3200 K for 4.5 ps, cooled it to 1400 K in 9 ps and then to 100 K, and relaxed it. r²SCAN at 500 eV (PAW, Γ point, dipole correction) then relaxed it for up to 12 steps, towards 0.12 eV/Å. Atoms tagged 0 stayed where the potentials put them, and those tagged 2 moved as one body. The undoped stacks' and crystalline oxides' values were calculated beforehand in the DFT code, with the same PAW files. A threshold shift is the vacuum step of a blank, which is the same stack with a layer of HfO₂, less this stack's.", "check_against_measurements": "This method missed its check: for six elements, differences between mean shifts were 0.32 V off, where 0.25 was allowed and predicting no change gives 0.44. That supports a large change's direction, and not its size. The other quantities are unchecked. No measured shift was compared for Be. No measured shift was compared for V.", "limits": "There is no silicon channel, gate metal or fixed charge, and the layer was put at the interface by hand. The potentials have no explicit long-range electrostatics. PET-MAD's energies favour large dipoles more than r²SCAN's do, so it probably exaggerates differences between layers. The slab's free faces can set its gap. The melt's height is fixed by an assumed volume for each oxide, which the added thickness mostly repeats.", "note": "This is one small glass. Its step scatters from glass to glass by 0.6 to 1.2 V, depending on the layer, so only the mean of many is a prediction. A state's shares are as the DFT code divides it among the atoms, and another division would give other shares.", "zero_of_the_shifts": "The blank only adds HfO₂ to HfO₂, which should shift nothing, yet its vacuum step lies 0.26 ± 0.05 V from that of the stack with no layer, for an unknown cause. So the zero of these shifts is unsure by about that much, and those from the blank were mostly more negative than the measured ones.", "threshold_shift_of_all_cells_V": {"mean": 0.004, "standard_error": 0.084, "cells": 123, "mean_from_the_stack_with_no_layer": 0.261}, "left_out_of_the_mean_because": "the gap was under 0.2 eV", "r2SCAN": {"vacuum_step_hafnia_less_silica_eV": -3.783, "slab_gap_eV": 0.055, "highest_filled_state_shares": {"O": 0.94, "Si": 0.04, "Hf": 0.0, "V": 0.0, "Be": 0.02}, "lowest_empty_state_shares": {"O": 0.26, "Si": 0.0, "Hf": 0.02, "V": 0.71, "Be": 0.0}, "threshold_shift_V": 2.517, "largest_force_left_eV_per_angstrom": 0.085, "dopants": {"Be": {"effective_coordination_number": 3.01, "oxygen_bond_angstrom": 1.549, "share_of_its_oxygens_on_Si": 0.8, "share_of_its_oxygens_on_Hf": 0.1}, "V": {"effective_coordination_number": 3.78, "oxygen_bond_angstrom": 1.732, "share_of_its_oxygens_on_Si": 0.31, "share_of_its_oxygens_on_Hf": 0.5}}, "Si_O_Si_bridges": 40, "oxygens_on_one_Si": 16, "O_O_bonds": 0}, "structure_from_the_learned_potentials": {"cell_angstrom": [10.5, 10.5, 29.0], "elements": "O O Si O O O O O O Si Si O Si Si Si O O O Si O O O Si O O O Si Si O O Si O O O Si O Si O O Si O O O O O Si O Si O Si Si O O Si Si Si O O O O O Si O O O O Si Si O O O O Hf O O Hf Hf O O Hf O O O Hf O O O O O O O O O Hf O O O Hf Hf O O Hf O Hf O O Hf O Hf O Hf O O O Hf O Hf Hf O O O O O Hf Hf O Hf Hf Hf Hf O O O O O O Hf O O O O Hf O O O O O O V O O Be O O O O V O V Be Be O V O Be O", "tags": "0111101110000010111110111110000101101110001000100110001101101110110101012112212111112221121122221122211112222121211112222211211211111122112222221111111111111111111111", "positions_angstrom": [[4.499, 5.243, 8.138], [2.138, 2.584, 9.587], [4.597, 2.617, 13.006], [5.419, 7.321, 12.306], [0.95, 7.363, 10.765], [5.368, 9.921, 7.968], [2.031, 0.547, 11.404], [6.581, 10.361, 14.877], [10.068, 3.008, 9.855], [0.792, 3.009, 8.789], [7.914, 2.068, 6.514], [8.447, 5.785, 8.648], [2.76, 0.124, 5.774], [0.438, 2.083, 6.004], [7.707, 6.776, 9.688], [2.792, 8.955, 5.361], [9.586, 1.586, 12.084], [8.851, 7.89, 9.988], [10.161, 2.962, 11.502], [5.226, 5.14, 10.809], [1.212, 3.024, 11.934], [0.823, 3.657, 5.619], [9.97, 7.906, 11.21], [5.923, 1.096, 9.976], [3.716, 6.49, 14.653], [7.658, 0.063, 11.5], [8.153, 10.182, 15.083], [3.788, 9.513, 8.162], [1.086, 4.467, 8.07], [6.609, 2.054, 5.509], [2.963, 7.455, 6.192], [3.508, 9.658, 9.699], [4.731, 3.863, 5.884], [5.252, 10.172, 12.304], [4.798, 6.059, 9.518], [4.02, 1.155, 5.356], [2.287, 2.08, 11.128], [2.696, 5.932, 12.265], [9.494, 7.045, 12.52], [8.201, 5.135, 7.191], [9.337, 1.757, 5.761], [6.716, 5.608, 6.622], [8.979, 10.07, 13.717], [8.079, 3.522, 7.219], [2.84, 0.066, 7.393], [6.01, 0.874, 8.384], [6.142, 7.038, 9.23], [5.057, 2.26, 6.042], [9.622, 5.495, 6.421], [9.109, 0.063, 12.189], [6.204, 0.749, 11.53], [3.342, 8.028, 7.669], [1.396, 0.926, 5.314], [5.08, 5.308, 6.609], [2.507, 7.14, 11.214], [6.118, 5.946, 11.942], [7.493, 1.018, 7.705], [9.347, 4.219, 12.069], [3.744, 2.488, 11.662], [1.676, 6.366, 6.208], [3.406, 6.757, 9.928], [3.8, 7.989, 15.214], [10.097, 9.494, 11.51], [4.261, 6.503, 5.811], [3.04, 8.525, 11.898], [7.545, 6.089, 11.128], [0.707, 5.04, 6.558], [3.076, 5.306, 13.694], [0.707, 1.94, 7.586], [5.299, 2.632, 16.626], [5.08, 1.998, 7.655], [8.927, 1.025, 15.789], [9.056, 4.714, 22.147], [5.493, 10.231, 20.006], [0.554, 2.275, 14.764], [3.804, 2.127, 23.252], [7.304, 2.128, 23.254], [9.16, 5.209, 14.512], [5.553, 6.076, 23.628], [1.93, 9.432, 17.635], [10.399, 0.077, 17.857], [7.216, 10.142, 18.115], [7.216, 7.019, 14.843], [9.027, 8.972, 18.049], [0.3, 8.85, 21.871], [9.057, 3.272, 23.676], [3.804, 8.85, 21.868], [2.067, 0.153, 19.658], [5.95, 5.27, 16.597], [3.808, 6.128, 21.669], [4.345, 9.035, 14.143], [0.143, 5.185, 18.085], [7.298, 8.848, 21.87], [9.048, 9.962, 22.154], [7.302, 6.13, 21.669], [9.049, 0.828, 23.627], [2.027, 5.142, 19.986], [3.592, 6.677, 19.644], [5.552, 9.966, 22.157], [7.308, 3.599, 21.861], [2.053, 3.269, 23.67], [0.18, 1.091, 19.583], [2.434, 3.281, 16.271], [5.252, 3.937, 18.077], [9.128, 4.932, 20.059], [0.304, 6.13, 21.668], [5.556, 4.716, 22.146], [5.552, 0.831, 23.633], [0.301, 7.373, 23.257], [9.044, 10.25, 20.032], [3.802, 7.374, 23.257], [4.135, 0.202, 17.668], [9.048, 8.518, 23.682], [5.708, 4.927, 19.931], [0.343, 6.632, 19.618], [5.619, 7.488, 19.63], [7.284, 6.242, 19.532], [0.302, 2.126, 23.251], [2.052, 6.074, 23.624], [3.806, 3.598, 21.859], [2.052, 0.827, 23.624], [0.3, 0.879, 21.668], [8.945, 7.491, 19.613], [7.302, 0.98, 19.585], [7.298, 7.374, 23.258], [3.653, 5.336, 18.068], [1.95, 4.083, 18.134], [2.052, 9.961, 22.152], [3.695, 1.688, 16.126], [5.48, 8.96, 18.221], [6.851, 5.14, 13.171], [3.495, 2.798, 18.608], [10.216, 2.915, 17.15], [5.807, 2.251, 19.337], [3.81, 0.879, 21.67], [2.052, 8.517, 23.68], [3.976, 1.108, 19.521], [7.781, 4.517, 18.074], [7.299, 0.88, 21.671], [0.304, 3.599, 21.857], [5.549, 8.52, 23.686], [2.056, 4.713, 22.146], [9.052, 6.076, 23.626], [5.555, 3.274, 23.672], [7.272, 7.476, 17.732], [6.076, 2.113, 12.479], [0.943, 2.837, 19.322], [8.69, 9.047, 16.118], [0.022, 1.541, 16.158], [5.059, 7.984, 16.373], [1.717, 4.786, 14.324], [4.563, 8.612, 12.499], [1.93, 7.644, 20.165], [1.761, 0.697, 16.467], [4.233, 4.102, 13.611], [8.85, 2.313, 19.282], [6.474, 6.818, 16.215], [0.426, 8.086, 18.048], [9.289, 3.942, 18.524], [1.488, 3.53, 15.01], [2.797, 9.829, 10.989], [2.502, 8.515, 15.994], [8.656, 5.503, 13.04], [4.218, 1.496, 14.208], [5.327, 10.271, 13.934], [3.542, 8.399, 18.488]]}, "structure_after_r2SCAN": {"cell_angstrom": [10.5, 10.5, 29.0], "elements": "O O Si O O O O O O Si Si O Si Si Si O O O Si O O O Si O O O Si Si O O Si O O O Si O Si O O Si O O O O O Si O Si O Si Si O O Si Si Si O O O O O Si O O O O Si Si O O O O Hf O O Hf Hf O O Hf O O O Hf O O O O O O O O O Hf O O O Hf Hf O O Hf O Hf O O Hf O Hf O Hf O O O Hf O Hf Hf O O O O O Hf Hf O Hf Hf Hf Hf O O O O O O Hf O O O O Hf O O O O O O V O O Be O O O O V O V Be Be O V O Be O", "tags": "0111101110000010111110111110000101101110001000100110001101101110110101012112212111112221121122221122211112222121211112222211211211111122112222221111111111111111111111", "positions_angstrom": [[4.499, 5.243, 8.138], [2.136, 2.619, 9.606], [4.565, 2.794, 13.017], [5.404, 7.361, 12.4], [1.004, 7.424, 10.698], [5.368, 9.921, 7.968], [2.134, 0.648, 11.488], [6.645, 10.282, 14.852], [10.064, 2.935, 9.858], [0.792, 3.009, 8.789], [7.914, 2.068, 6.514], [8.447, 5.785, 8.648], [2.76, 0.124, 5.774], [0.438, 2.083, 6.004], [7.733, 6.82, 9.649], [2.792, 8.955, 5.361], [9.631, 1.584, 12.187], [8.904, 7.922, 9.913], [10.144, 2.947, 11.495], [5.294, 5.197, 10.828], [1.18, 3.087, 11.954], [0.823, 3.657, 5.619], [10.02, 7.944, 11.124], [5.936, 1.095, 9.999], [3.717, 6.616, 14.771], [7.66, 0.125, 11.61], [8.206, 10.09, 15.067], [3.788, 9.513, 8.162], [1.086, 4.467, 8.07], [6.609, 2.054, 5.509], [2.963, 7.455, 6.192], [3.484, 9.683, 9.699], [4.731, 3.863, 5.884], [5.278, 10.16, 12.331], [4.84, 6.07, 9.503], [4.02, 1.155, 5.356], [2.299, 2.184, 11.155], [2.691, 6.066, 12.332], [9.589, 7.067, 12.44], [8.201, 5.135, 7.191], [9.337, 1.757, 5.761], [6.716, 5.608, 6.622], [9.064, 9.952, 13.728], [8.079, 3.522, 7.219], [2.84, 0.066, 7.393], [6.01, 0.874, 8.384], [6.162, 7.067, 9.207], [5.057, 2.26, 6.042], [9.622, 5.495, 6.421], [9.143, 0.061, 12.214], [6.194, 0.789, 11.562], [3.342, 8.028, 7.669], [1.396, 0.926, 5.314], [5.08, 5.308, 6.609], [2.54, 7.208, 11.198], [6.155, 6.028, 11.965], [7.493, 1.018, 7.705], [9.271, 4.202, 11.985], [3.724, 2.716, 11.67], [1.676, 6.366, 6.208], [3.476, 6.79, 9.962], [3.715, 8.126, 15.304], [10.114, 9.53, 11.463], [4.261, 6.503, 5.811], [3.042, 8.598, 11.9], [7.562, 6.24, 11.14], [0.707, 5.04, 6.558], [3.184, 5.442, 13.719], [0.707, 1.94, 7.586], [4.859, 2.801, 16.812], [5.08, 1.998, 7.655], [8.927, 0.992, 15.705], [8.833, 4.873, 22.317], [5.267, 10.355, 20.153], [0.247, 2.622, 14.833], [3.582, 2.286, 23.423], [7.082, 2.287, 23.425], [9.336, 5.258, 14.417], [5.331, 6.235, 23.798], [1.749, 9.548, 17.705], [10.207, 0.223, 18.027], [7.025, 10.239, 18.257], [7.22, 6.955, 15.133], [8.858, 9.094, 18.188], [0.078, 9.01, 22.041], [8.834, 3.431, 23.847], [3.581, 9.009, 22.038], [1.836, 0.325, 19.836], [5.767, 5.364, 16.856], [3.585, 6.287, 21.839], [4.281, 9.133, 14.209], [-0.071, 5.307, 18.224], [7.076, 9.008, 22.04], [8.826, 10.122, 22.324], [7.079, 6.289, 21.839], [8.827, 0.987, 23.797], [1.798, 5.266, 20.186], [3.384, 6.833, 19.822], [5.329, 10.125, 22.327], [7.086, 3.759, 22.031], [1.83, 3.428, 23.841], [-0.072, 1.208, 19.747], [2.007, 3.324, 16.527], [5.028, 4.065, 18.292], [8.926, 5.122, 20.244], [0.082, 6.289, 21.838], [5.334, 4.875, 22.316], [5.33, 0.99, 23.804], [0.078, 7.532, 23.427], [8.828, 10.372, 20.203], [3.58, 7.533, 23.427], [3.777, 0.372, 17.765], [8.826, 8.677, 23.852], [5.474, 5.067, 20.135], [0.1, 6.748, 19.782], [5.413, 7.607, 19.788], [7.137, 6.301, 19.694], [0.08, 2.286, 23.421], [1.829, 6.233, 23.794], [3.584, 3.757, 22.029], [1.83, 0.986, 23.794], [0.078, 1.038, 21.838], [8.74, 7.653, 19.758], [7.078, 1.082, 19.744], [7.076, 7.533, 23.428], [3.439, 5.509, 18.238], [1.767, 4.266, 18.354], [1.829, 10.12, 22.322], [3.389, 1.817, 16.122], [5.293, 9.041, 18.393], [6.949, 5.275, 13.196], [3.23, 3.017, 19.011], [9.594, 3.041, 17.183], [5.594, 2.339, 19.418], [3.587, 1.038, 21.84], [1.829, 8.676, 23.85], [3.736, 1.223, 19.642], [7.554, 4.593, 18.338], [7.077, 1.039, 21.841], [0.082, 3.758, 22.027], [5.327, 8.68, 23.856], [1.833, 4.872, 22.316], [8.83, 6.235, 23.796], [5.332, 3.433, 23.842], [7.083, 7.57, 17.899], [5.998, 2.121, 12.551], [0.513, 3.012, 19.304], [8.644, 9.062, 16.239], [-0.13, 1.72, 16.155], [4.937, 8.152, 16.498], [1.916, 4.798, 14.4], [4.527, 8.64, 12.48], [1.713, 7.755, 20.346], [1.443, 0.77, 16.392], [4.412, 4.347, 13.553], [8.596, 2.419, 19.529], [6.305, 6.891, 16.399], [0.271, 8.215, 18.21], [9.13, 3.965, 18.589], [1.301, 3.761, 15.152], [2.819, 9.912, 10.996], [2.401, 8.656, 16.081], [8.743, 5.545, 12.972], [3.95, 1.867, 14.267], [5.485, 10.061, 13.899], [3.332, 8.544, 18.631]]}, "run_times": ["melt and quench of 2 cells with the learned potential PET-MAD, 64 runs (166 atoms): 1,975 to 5,824 s each on 4 vCPUs (AMD EPYC, Intel Xeon).", "r²SCAN relaxation, 127 runs (166 atoms): 112 to 1,187 s each on 16 vCPUs (AMD EPYC, Intel Xeon).", "HSE06 single point, 4 runs (166 atoms): 580 to 856 s each on 16 vCPUs (AMD EPYC, Intel Xeon)."]}